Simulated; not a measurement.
{"formula": "C18H21N", "space_group": "P-1", "property": "electric field gradients and quadrupole couplings", "method": {"name": "r²SCAN+rVV10", "program": "dft", "known_error": "In our tests on 74 crystals, 83 quadrupole couplings of various elements lay typically 10% from the measured ones, and within 25% four times in five, though small ones can be far off."}, "notes": ["The gradients are for atoms at rest. Vzz is the tensor's principal value of largest size. A coupling is the size of eQVzz/h, for the isotope's tabulated quadrupole moment Q (Stone, IAEA, INDC(NDS)-0833, 2021). A site's number counts its element's sites in the structure's order.", "Our tests had no ²H, and no ¹⁴N in a molecule. Where water or a CH₃, NH₃ or NH₄ group turns, a measured coupling is an average, and can be far smaller.", "The remaining notes are on the crystal's structure and ground state.", "In a crystal of molecules, the gap in r²SCAN+rVV10 was typically 35 to 45% narrower than by G₀W₀ in our tests."], "caution": "Some of these results are doubtful; see the notes after them.", "structure": {"cell": {"a": 7.198, "b": 9.683, "c": 10.53, "alpha": 113.4, "beta": 99.17, "gamma": 94.8}, "sites": [["C", "2i", 0.0168, 0.1855, 0.3837], ["C", "2i", 0.1509, 0.6462, 0.789], ["C", "2i", 0.1696, 0.912, 0.9207], ["C", "2i", 0.188, 0.8587, 0.6783], ["C", "2i", 0.184, 0.6795, 0.9492], ["C", "2i", 0.232, 0.0315, 0.773], ["C", "2i", 0.2314, 0.0602, 0.9148], ["C", "2i", 0.2286, 0.8568, 0.0354], ["C", "2i", 0.2337, 0.798, 0.7939], ["C", "2i", 0.2481, 0.8416, 0.4335], ["C", "2i", 0.2391, 0.6928, 0.3013], ["C", "2i", 0.2723, 0.1498, 0.7343], ["C", "2i", 0.2747, 0.2082, 0.0188], ["C", "2i", 0.3128, 0.2987, 0.8395], ["C", "2i", 0.2995, 0.6299, 0.5003], ["C", "2i", 0.3061, 0.8035, 0.563], ["C", "2i", 0.3148, 0.3277, 0.9801], ["C", "2i", 0.3517, 0.5941, 0.3572], ["H", "2i", 0.0125, 0.8914, 0.8936], ["H", "2i", -0.0017, 0.6194, 0.7417], ["H", "2i", 0.0593, 0.6303, 0.973], ["H", "2i", 0.1111, 0.8827, 0.4312], ["H", "2i", 0.0908, 0.6364, 0.2553], ["H", "2i", 0.1511, 0.8957, 0.1211], ["H", "2i", 0.1544, 0.5723, 0.4849], ["H", "2i", 0.2164, 0.5504, 0.7283], ["H", "2i", 0.2728, 0.1298, 0.6255], ["H", "2i", 0.2765, 0.2308, 0.1286], ["H", "2i", 0.3039, 0.6287, 0.9781], ["H", "2i", 0.296, 0.7138, 0.2195], ["H", "2i", 0.3182, 0.4725, 0.2872], ["H", "2i", 0.344, 0.3926, 0.8107], ["H", "2i", 0.3528, 0.9323, 0.4371], ["H", "2i", 0.3471, 0.4442, 0.0602], ["H", "2i", 0.381, 0.8937, 0.0818], ["H", "2i", 0.3902, 0.8134, 0.8207], ["H", "2i", 0.3949, 0.5936, 0.5683], ["H", "2i", 0.4535, 0.8578, 0.6164], ["H", "2i", 0.5051, 0.6304, 0.3739], ["N", "2i", 0.1792, 0.2221, 0.4288]], "relaxed_in": "r²SCAN+rVV10", "starting_structure": "a measured one from the Crystallography Open Database"}, "values": {"sites": {"C1": {"Vzz_1e21_V_per_m2": -3.96, "asymmetry": 0.0}, "C2": {"Vzz_1e21_V_per_m2": -0.67, "asymmetry": 0.99}, "C3": {"Vzz_1e21_V_per_m2": 0.37, "asymmetry": 0.38}, "C4": {"Vzz_1e21_V_per_m2": 1.87, "asymmetry": 0.45}, "C5": {"Vzz_1e21_V_per_m2": 1.16, "asymmetry": 0.74}, "C6": {"Vzz_1e21_V_per_m2": -2.15, "asymmetry": 0.94}, "C7": {"Vzz_1e21_V_per_m2": 2.95, "asymmetry": 0.24}, "C8": {"Vzz_1e21_V_per_m2": -0.86, "asymmetry": 0.93}, "C9": {"Vzz_1e21_V_per_m2": 1.14, "asymmetry": 0.18}, "C10": {"Vzz_1e21_V_per_m2": 0.81, "asymmetry": 0.61}, "C11": {"Vzz_1e21_V_per_m2": 0.74, "asymmetry": 0.71}, "C12": {"Vzz_1e21_V_per_m2": 3.06, "asymmetry": 0.03}, "C13": {"Vzz_1e21_V_per_m2": 2.57, "asymmetry": 0.18}, "C14": {"Vzz_1e21_V_per_m2": 2.78, "asymmetry": 0.12}, "C15": {"Vzz_1e21_V_per_m2": 0.57, "asymmetry": 0.62}, "C16": {"Vzz_1e21_V_per_m2": 1.07, "asymmetry": 0.9}, "C17": {"Vzz_1e21_V_per_m2": 2.94, "asymmetry": 0.13}, "C18": {"Vzz_1e21_V_per_m2": -0.52, "asymmetry": 0.85}, "H1": {"Vzz_1e21_V_per_m2": 2.6, "asymmetry": 0.01, "isotope": "2H", "quadrupole_coupling_size_MHz": 0.179, "highest_NQR_line_MHz": 0.135}, "H2": {"Vzz_1e21_V_per_m2": 2.74, "asymmetry": 0.01, "isotope": "2H", "quadrupole_coupling_size_MHz": 0.189, "highest_NQR_line_MHz": 0.142}, "H3": {"Vzz_1e21_V_per_m2": 2.78, "asymmetry": 0.02, "isotope": "2H", "quadrupole_coupling_size_MHz": 0.192, "highest_NQR_line_MHz": 0.145}, "H4": {"Vzz_1e21_V_per_m2": 2.75, "asymmetry": 0.03, "isotope": "2H", "quadrupole_coupling_size_MHz": 0.19, "highest_NQR_line_MHz": 0.144}, "H5": {"Vzz_1e21_V_per_m2": 2.74, "asymmetry": 0.02, "isotope": "2H", "quadrupole_coupling_size_MHz": 0.189, "highest_NQR_line_MHz": 0.143}, "H6": {"Vzz_1e21_V_per_m2": 2.78, "asymmetry": 0.02, "isotope": "2H", "quadrupole_coupling_size_MHz": 0.192, "highest_NQR_line_MHz": 0.145}, "H7": {"Vzz_1e21_V_per_m2": 2.7, "asymmetry": 0.02, "isotope": "2H", "quadrupole_coupling_size_MHz": 0.186, "highest_NQR_line_MHz": 0.141}, "H8": {"Vzz_1e21_V_per_m2": 2.8, "asymmetry": 0.01, "isotope": "2H", "quadrupole_coupling_size_MHz": 0.194, "highest_NQR_line_MHz": 0.146}, "H9": {"Vzz_1e21_V_per_m2": 2.82, "asymmetry": 0.06, "isotope": "2H", "quadrupole_coupling_size_MHz": 0.195, "highest_NQR_line_MHz": 0.149}, "H10": {"Vzz_1e21_V_per_m2": 2.85, "asymmetry": 0.06, "isotope": "2H", "quadrupole_coupling_size_MHz": 0.197, "highest_NQR_line_MHz": 0.151}, "H11": {"Vzz_1e21_V_per_m2": 2.83, "asymmetry": 0.03, "isotope": "2H", "quadrupole_coupling_size_MHz": 0.196, "highest_NQR_line_MHz": 0.148}, "H12": {"Vzz_1e21_V_per_m2": 2.81, "asymmetry": 0.01, "isotope": "2H", "quadrupole_coupling_size_MHz": 0.194, "highest_NQR_line_MHz": 0.147}, "H13": {"Vzz_1e21_V_per_m2": 2.83, "asymmetry": 0.0, "isotope": "2H", "quadrupole_coupling_size_MHz": 0.196, "highest_NQR_line_MHz": 0.147}, "H14": {"Vzz_1e21_V_per_m2": 2.91, "asymmetry": 0.06, "isotope": "2H", "quadrupole_coupling_size_MHz": 0.201, "highest_NQR_line_MHz": 0.154}, "H15": {"Vzz_1e21_V_per_m2": 2.78, "asymmetry": 0.02, "isotope": "2H", "quadrupole_coupling_size_MHz": 0.192, "highest_NQR_line_MHz": 0.145}, "H16": {"Vzz_1e21_V_per_m2": 2.88, "asymmetry": 0.06, "isotope": "2H", "quadrupole_coupling_size_MHz": 0.199, "highest_NQR_line_MHz": 0.152}, "H17": {"Vzz_1e21_V_per_m2": 2.74, "asymmetry": 0.01, "isotope": "2H", "quadrupole_coupling_size_MHz": 0.189, "highest_NQR_line_MHz": 0.143}, "H18": {"Vzz_1e21_V_per_m2": 2.62, "asymmetry": 0.03, "isotope": "2H", "quadrupole_coupling_size_MHz": 0.181, "highest_NQR_line_MHz": 0.137}, "H19": {"Vzz_1e21_V_per_m2": 2.81, "asymmetry": 0.01, "isotope": "2H", "quadrupole_coupling_size_MHz": 0.194, "highest_NQR_line_MHz": 0.146}, "H20": {"Vzz_1e21_V_per_m2": 2.65, "asymmetry": 0.02, "isotope": "2H", "quadrupole_coupling_size_MHz": 0.183, "highest_NQR_line_MHz": 0.138}, "H21": {"Vzz_1e21_V_per_m2": 2.71, "asymmetry": 0.0, "isotope": "2H", "quadrupole_coupling_size_MHz": 0.187, "highest_NQR_line_MHz": 0.14}, "N": {"Vzz_1e21_V_per_m2": -8.09, "asymmetry": 0.07, "Vzz_axis": "towards a neighbouring C", "isotope": "14N", "quadrupole_coupling_size_MHz": 4.0, "highest_NQR_line_MHz": 3.07}}}, "ground_state": {"method": "r²SCAN+rVV10", "program": "dft", "energy_above_hull_meV_per_atom": 136, "magnetic_order": "none"}, "notes_on_the_results": {"notes": ["By Löwdin's projections, N's p orbital along the axis of Vzz holds 1.50 electrons, and the two across it 1.12 each on average. These counts move charge from anions to cations, so they compare only between sites with like neighbours, and to about 0.03 electron. In our tests such counts followed large changes of a gradient, but not always those of about 10%.", "Where the asymmetry is near 1, Vzz's sign and axis say little.", "The remaining notes are on the crystal's structure and ground state.", "Its volume ends 8% smaller than in the measured structure from which it began. The calculation leaves out thermal and zero-point expansion."]}, "run_times": {"this_property": ["r²SCAN+rVV10 single point with electric field gradients (80 atoms, 80 k-points): 49 s on 16 vCPUs (Intel Xeon).", "r²SCAN+rVV10 single point (80 atoms, 80 k-points): 56 s on 16 vCPUs (AMD EPYC).", "Together these used 28 vCPU-minutes."]}}